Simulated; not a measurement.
{"formula": "Mn2PuO6", "space_group": "Pnnm", "property": "electric field gradients and quadrupole couplings", "method": {"name": "r²SCAN+U (U = 1.7 eV on Mn and 1 eV on Pu)", "program": "dft", "known_error": "In our tests on 74 crystals, none a known magnet or with a U, 83 quadrupole couplings lay typically 10% from the measured ones, but small ones can be far off, and in four salts with nearly degenerate d orbitals Fe's Mössbauer splittings were mostly 1.6 to 3 times too large."}, "notes": ["The gradients are for atoms at rest. Vzz is the tensor's principal value of largest size. A coupling is the size of eQVzz/h, for the isotope's tabulated quadrupole moment Q (Stone, IAEA, INDC(NDS)-0833, 2021). A site's number counts its element's sites in the structure's order.", "Spin–orbit coupling is left out, which can move the gradients at and beside Pu. In our tests it moved some heavy elements' by next to nothing, and Bi's in Bi₂Se₃ by over half.", "The gradients are those of the magnetic state, whose order, uneven filling of the orbitals or slight distortion can give a site a gradient or an asymmetry that the structure's symmetry forbids. Where it makes a site's atoms differ, the largest is given. An NQR line leaves out the hyperfine field of that order, which would split it.", "The remaining notes are on the crystal's structure and ground state.", "In our tests on oxides, the gap in r²SCAN with a U missed measured ones by 0.5 eV on average, and was about as often too wide as too narrow.", "r²SCAN+U can choose the wrong magnetic order, or give one to a crystal that really has none."], "caution": "Some of these results are doubtful; see the notes after them.", "structure": {"cell": {"a": 4.729, "b": 5.086, "c": 9.22}, "sites": [["Mn", "4e", 0, 0, 0.2016], ["Pu", "2c", 0, 0.5, 0], ["O", "4g", 0.2035, 0.1875, 0], ["O", "8h", 0.2281, 0.6952, 0.176]], "relaxed_in": "r²SCAN+U (U = 1.7 eV on Mn and 1 eV on Pu)", "starting_structure": "a calculated one from the Alexandria database"}, "values": {"sites": {"Mn": {"Vzz_1e21_V_per_m2": -2.02, "asymmetry": 0.4, "Vzz_axis": "at 81° to its shortest bond (to O)", "isotope": "55Mn", "quadrupole_coupling_size_MHz": 16.1, "highest_NQR_line_MHz": 4.69}, "Pu": {"Vzz_1e21_V_per_m2": null}, "O1": {"Vzz_1e21_V_per_m2": -2.67, "asymmetry": 0.98, "isotope": "17O", "quadrupole_coupling_size_MHz": 1.66, "highest_NQR_line_MHz": 0.44}, "O2": {"Vzz_1e21_V_per_m2": -6.52, "asymmetry": 0.69, "isotope": "17O", "quadrupole_coupling_size_MHz": 4.04, "highest_NQR_line_MHz": 1.12}}}, "ground_state": {"method": "r²SCAN+U", "program": "dft", "energy_above_hull_meV_per_atom": 233, "magnetic_order": "ferromagnetic"}, "notes_on_the_results": {"notes": ["In 10²¹ V/m², Vzz comes out as +92.5 (asymmetry 0.47) at Pu. That isn't given as a value, since the f shell may be partly filled, and this calculation can't be relied on for which of its orbitals are filled.", "By Löwdin's projections, Mn's d orbitals hold 5.02 electrons, and dxy + dx²−y² − (dxz + dyz)/2 − dz² is −0.09, with z along the axis of Vzz. These counts move charge from anions to cations, so they compare only between sites with like neighbours, and to about 0.03 electron. A positive imbalance makes Vzz more positive, but uneven p orbitals, which aren't counted, often outweigh it.", "Where the asymmetry is near 1, Vzz's sign and axis say little.", "The remaining notes are on the crystal's structure and ground state.", "The ground state's moments on plutonium are the spins alone, without the orbital moments that spin–orbit coupling brings. The real moments on plutonium, and their order, may be quite different, or they may vanish.", "The electrons with a U may settle in several states, and this is the lowest that a search found in this cell."]}, "run_times": {"this_property": ["r²SCAN+U single point with electric field gradients (18 atoms, 180 k-points, spin-polarised): 36 s on 16 vCPUs (Intel Xeon).", "r²SCAN+U single point (18 atoms, 180 k-points, spin-polarised): 63 s on 16 vCPUs (Intel Xeon).", "Together these used 26 vCPU-minutes."]}}